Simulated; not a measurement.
{"formula": "MnAl2", "space_group": "P4/mmm", "property": "magnetic ground state among collinear orders", "method": {"name": "r²SCAN", "program": "dft", "known_error": "On metals of V to Ni other than oxides and halides in our tests, it told rightly whether a magnet has a net moment or is an antiferromagnet in 82 of 96, made strong magnets' net moments 14% too large on average, and gave moments to 13 of 22 that have no magnetic order. Its competing phases and elements may have used any of our builds. Put on one zero, their energies agreed within 0.13 meV per atom in nine of ten, but about one magnetic run in fifty ended in another state."}, "notes": ["The moments are spins alone, and a site's is that within a sphere whose radius is about 0.4 of its atom's shortest bond.", "Plain r²SCAN's moments in the antiferromagnetic metals that we tested were about right where the measured ones are large, but 1 to 2 μB too high where those are about 2 μB or less. Plain r²SCAN also gives moments, small or large, to many metals that have no magnetic order."], "caution": "Some of these results are doubtful; see the notes after them.", "structure": {"cell": {"a": 4.292, "c": 2.662}, "sites": [["Mn", "1a", 0, 0, 0], ["Al", "2e", 0, 0.5, 0.5]], "relaxed_in": "r²SCAN", "starting_structure": "a calculated one from the Alexandria database"}, "values": {"magnetic_order": "antiferromagnetic", "kind_of_order_is_decided_in_this_method": true, "net_moment_μB_per_formula_unit": 0.0, "site_moments_μB": {"Mn": [2.34, -2.34]}, "list_of_orders": [{"order": "the ground state's order (spins opposed in none of the Mn–Mn pairs at 2.66 Å and all at 4.29 Å)", "energy_meV_per_magnetic_atom": -39}, {"order": "spins opposed in none of the Mn–Mn pairs at 2.66 Å and 3/4 at 4.29 Å", "energy_meV_per_magnetic_atom": -39}, {"order": "spins opposed in none of the Mn–Mn pairs at 2.66 Å and half at 4.29 Å", "energy_meV_per_magnetic_atom": -21}, {"order": "parallel spins", "energy_meV_per_magnetic_atom": 0}, {"order": "spins opposed in all of the Mn–Mn pairs at 2.66 Å and all at 4.29 Å", "energy_meV_per_magnetic_atom": 207}]}, "ground_state": {"method": "r²SCAN", "program": "dft", "energy_above_hull_meV_per_atom": 101}, "notes_on_the_results": {"notes": ["By their coarse meshes of k-points, the list's energies can be several meV off.", "Another structure of this formula, one from Alexandria in space group I4/mmm, lies 53 meV per atom below the crystal.", "Spins are parallel out to 2.66 Å, and opposed in all of the Mn–Mn pairs at 4.29 Å and in all at 5.05 Å. The spins form alternating (110) layers, 3.0 Å apart.", "This is the lowest state found from 14 collinear starts. The list's distances and energies, per Mn, are from rougher runs with fewer k-points, on the structure relaxed from parallel spins. With the full k-points, and relaxed only where that promised a gain, this state lies 41 meV per Mn below parallel spins. Relaxing this order promised next to no gain, so its structure is the one to which the parallel start relaxed. The list leaves out further states, from +88 up."]}}